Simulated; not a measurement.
{"fragment": "cyclo[C(CHC)CH(O)CHCHCHCH]", "formula": "C8H6O", "face": "Ru(10-15)", "about": "Part of a network of reactions for the thermal atomic layer deposition of Ru on itself. The slab was cut from the crystal at rev-vdW-DF2's lattice (a = 2.711, c = 4.276 Å), and is 7.2 Å thick, with its lowest 50% of atoms held. It has narrow (0001) terraces, between steps of both close-packed sorts. In rev-vdW-DF2's tests of this slab with Cl, CO and an adatom, a finer k-mesh than the energies' moved an energy of adsorption by up to 0.01 eV (0.6%), a wider cell (where the site was the same) by 0.01 eV (0.6%), and more held layers by 0.13 eV (7.0%), where the percentages are of those energies' mean size.", "method": "Plane-wave PAW DFT. rev-vdW-DF2 made the structures and vibrations, from starts that learned potentials proposed, and r²SCAN+rVV10, optB88-vdW and RPBE are single points on those structures. optB88-vdW is close kin to rev-vdW-DF2, so their agreement shows little, and RPBE has no dispersion, so it binds large fragments too weakly. A star marks what is adsorbed. Each fragment is alone in its cell on a clean face, where a film that grows is crowded and rough. Energies are electronic, with no zero-point energy unless they say so. The slab is Ru80, with its lowest 40 atoms held, in a cell of 1.35 nm² by 22.5 Å, with a dipole correction. Its k-mesh is 2×2 shifted for structures and 3×3 for energies, which are extrapolated from a Gaussian smearing of 0.2 eV. Each energy had a search for lower electronic states. rev-vdW-DF2's also tested for a magnet, and the other methods have spin only where it found one. Free molecules and solids were relaxed in rev-vdW-DF2 too, in cells and meshes of their own, and each method has one cutoff for them and the slab. Atoms count as bonded within 1.22 times the sum of their covalent radii plus 0.1 Å, and hollows of different stacking aren't told apart. Wavenumbers are with the slab held still, so by the reduced mass the stretch of a bond to one of its atoms is too low, by up to about half where that atom is much the lighter.", "search": "The learned potential PET-MAD relaxed 112 starts, which were made by docking it at random sites. It then tried 96 changes to the lowest. Another learned potential relaxed 144 more starts. DFT relaxed 5 of the proposed structures.", "known_errors": ["Against 9 binding energies of H, O and small molecules on Ru, Rh and Ir, derived from measurements, the mean absolute error was 0.33 eV (29% of the mean size) in rev-vdW-DF2, 0.49 (43%) in r²SCAN+rVV10, 0.33 (29%) in optB88-vdW and 0.29 (25%) in RPBE. In rev-vdW-DF2, all of them were too strong. RPBE's error is mostly that of NH₃ and two alkanes, which it binds too weakly or not at all. In rev-vdW-DF2, 7 differences between them of over 0.2 eV (0.61 on average) were 25% off, and 100% had the right sign. So rev-vdW-DF2 missed our pass mark (0.2 eV and 25%, with differences under 50% off and 85% right in sign). Trends between faces are barely tested. No measured case had a halogen, a precursor or a large ligand, or was on Mo or a compound.", "A random 75 early fragments were searched again, about three times as hard and from another seed. In rev-vdW-DF2 that found a state over 0.1 eV lower (3% of a mean formation energy) in 6 of them, by at most 0.8 eV. The larger ones among them had had about 50 to 65 starts on PET-MAD, where later ones have 112."], "first_starts_that_became_something_else_on_PET-MAD": {"cyclo[C(CHC)C(O)CHCHCHCH]* + H*": 16, "cyclo[C(CHC)CH(O)CHCHCCH]* + H*": 5, "cyclo[C(CHC)CH(O)CHCCHCH]* + H*": 4, "cyclo[C(CHC)CCHCHCHCH(O)]* + H*": 2, "others": 20}, "formation_energy_eV": {"reaction": "8 CH4(g) + H2O(g) → cyclo[C(CHC)CH(O)CHCHCHCH]* + 14 H2(g)", "rev-vdW-DF2": 6.16, "r²SCAN+rVV10": 7.03, "optB88-vdW": 6.37, "RPBE": 9.63, "range": "3.47 eV, 48% of their mean size (0.87 eV without RPBE)", "signs": "agree"}, "in_rev-vdW-DF2": {"bonded": "C to 4 Ru; C to 1 Ru (×5); C to 2 Ru; O to 1 Ru", "bonds_to_the_slab_Å": {"C1–Ru(s)": [2.17, 2.18, 2.2, 2.21], "C2–Ru(s)": [2.29], "C4–Ru(s)": [2.22], "C5–Ru(s)": [2.21], "C7–Ru(s)": [2.34], "C9–Ru(s)": [2.39, 2.46], "C11–Ru(s)": [2.1], "O15–Ru(s)": [1.98]}, "own_bonds_Å": {"C1–C2": 1.47, "C2–C4": 1.43, "C4–C5": 1.47, "C5–C7": 1.42, "C7–C9": 1.45, "C9–C11": 1.45, "C4–C13": 1.55, "C11–C13": 1.52, "C13–O15": 1.42}, "bader_charge_e": -1.42, "bader_charges_e": {"C1": -0.56, "C2": -0.1, "C4": -0.1, "C5": -0.11, "C7": -0.11, "C9": -0.16, "C11": -0.14, "C13": 0.55, "O15": -0.97}, "work_function_eV": {"clean": 4.87, "with_it": 4.53}, "d_band_centre_of_the_bonded_atoms_when_clean_eV": -1.43, "largest_move_of_a_slab_atom_Å": 0.15, "wavenumbers_cm-1": "116 126 171 269 308 324 347 360 401 426 444 466 483 511 549 564 661 737 768 778 797 844 857 905 930 949 978 1040 1062 1090 1149 1198 1230 1248 1294 1312 1334 1372 1404 2809 2960 2999 3012 3017 3074", "poses_and_their_eV_above_it_on_the_structures_mesh": [["C to 4 Ru; C to 1 Ru (×5); C to 2 Ru; O to 1 Ru", 0.0], ["C to 4 Ru; C to 1 Ru (×5); C to 2 Ru; O to 1 Ru", 0.3], ["C to 3 Ru; C to 1 Ru (×6); O to 2 Ru", 0.34], ["C to 3 Ru; C to 1 Ru (×5); O to 3 Ru", 0.64]], "structure_Å": "C1 0.00 0.00 0.14; C2 -1.21 0.15 0.97; H3 -1.38 1.13 1.44; C4 -2.12 -0.89 1.34; C5 -1.68 -2.29 1.28; H6 -0.60 -2.47 1.35; C7 -2.55 -3.37 1.62; H8 -2.12 -4.32 1.93; C9 -3.95 -3.10 1.90; H10 -4.55 -3.88 2.40; C11 -4.38 -1.72 2.04; H12 -5.31 -1.54 2.58; C13 -3.37 -0.58 2.19; H14 -3.06 -0.48 3.26; O15 -4.02 0.63 1.85; Ru(s) -0.61 1.27 -1.52; Ru(s) -0.32 -1.43 -1.51; Ru(s) 1.57 1.47 -0.13; Ru(s) 1.85 -1.16 -0.13; Ru(s) -2.68 -0.30 -0.73; Ru(s) -2.38 -3.01 -0.69; Ru(s) -4.37 -4.61 0.02; Ru(s) -4.79 -1.94 -0.01; Ru(s) -4.90 0.79 0.08"}, "run_times": ["a search for a fragment's poses with the learned potential PET-MAD (95 atoms): 888 s on 16 vCPUs (AMD EPYC).", "relaxations with a learned potential, and not DFT (95 atoms): 40 s on one shared H100.", "rev-vdW-DF2 relaxation of a slab, 6 runs (80 to 95 atoms): 45 to 253 s each on 16 vCPUs (AMD EPYC).", "rev-vdW-DF2 single point on a slab, with a search for lower electronic states, 3 runs (80 to 95 atoms): 29 to 610 s each on 16 vCPUs (AMD EPYC).", "r²SCAN+rVV10 single point on a slab, with a search for lower electronic states, 2 runs (80 to 95 atoms): 156 to 246 s each on 16 vCPUs (AMD EPYC).", "optB88-vdW single point on a slab, with a search for lower electronic states, 2 runs (80 to 95 atoms): 54 to 163 s each on 16 vCPUs (AMD EPYC, Intel Xeon).", "RPBE single point on a slab, with a search for lower electronic states, 2 runs (80 to 95 atoms): 37 to 59 s each on 16 vCPUs (AMD EPYC, Intel Xeon).", "rev-vdW-DF2 force constants of an adsorbate by finite differences in the DFT code, 3 runs (95 atoms): 844 to 2,407 s each on 16 vCPUs (Intel Xeon)."]}